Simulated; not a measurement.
{"material": "amorphous La₀.₇Si₀.₃O₁.₆₅ on monolayer MoS₂", "family": "amorphous insulators on monolayer channels", "design": {"channel": "MoS2", "host": "La", "guest": "Si", "share": 0.3, "nitrogen": 0}, "what": "one cell of amorphous La₀.₇Si₀.₃O₁.₆₅", "formula": "La26O61Si11", "method": "Quenched from the melt with the learned potential PET-MAD, which also gave the vibrations, and relaxed with its cell in r²SCAN (our DFT code). The gap with vibrations is from one snapshot, so its difference from the gap at rest is noisy. A gap is at Γ. It passes over one filled level for every 20 anions, and up to as many empty ones that are spread over fewer than ten atoms. The optical permittivity is from r²SCAN in VASP.", "check_against_measurements": {"summary": "This method failed its check, against 20 barriers for holes by photoemission on MoS₂ and WS₂ of one or more layers. A change of insulator was 1.31 eV off (root mean square), where 0.5 was allowed and predicting no change gives 1.28. The values were 1.0 eV off, and the worst, one each of TiO₂ and ZnO, 2.5 eV. Three changes of channel on silica were 0.95 eV off, against 0.57. Six conduction edges by internal photoemission were from 0.4 eV too low to 1.4 eV too high. These figures are from before hydrogen was tethered to the anions in the melt. The channel's gap, which the barrier for electrons subtracts, is unchecked, as are the density, the permittivity and the bonds.", "properties": {}}, "caveats": ["By our own rule, a cell is partly crystallised if its cations' strongest Bragg peak is over half a perfect crystal's. Glassy ones have 0.15 to 0.4 of it, and some lie between.", "The hybrid's gaps of these glasses can miss those of real films by about 2 eV either way. Silica's is 9.9 eV against a measured 8.9 (Afanas'ev and Stesmans, 2000)."], "quench_ps": 14.7, "partly_crystallised": false, "density_g_cm3": 5.405, "optical_permittivity_zz": 3.557, "gap_ev": {"r2scan": 4.195, "hse06": 5.232, "dielectric_dependent_pbe0": 6.251, "dielectric_dependent_pbe0_with_vibrations": 5.889}, "cations": {"La": {"anions_around": 7.077, "median_bond_angstrom": 2.522}, "Si": {"anions_around": 4.0, "median_bond_angstrom": 1.63}}, "largest_force_left_ev_angstrom": 0.052, "structure_from_learned_potential": {"lattice_angstrom": [[11.454, 0.0, 0.0], [0.0, 11.454, 0.0], [0.0, 0.0, 11.454]], "sites_fractional": [["O", 0.7731, 0.0956, 0.1811], ["Si", 0.1969, 0.6934, 0.6554], ["O", 0.7775, 0.7908, 0.5288], ["O", 0.7917, 0.3529, 0.3601], ["La", 0.5997, 0.2812, 0.4595], ["Si", 0.03, 0.091, 0.4577], ["O", 0.962, 0.7951, 0.3025], ["La", 0.3985, 0.5507, 0.3758], ["O", 0.392, 0.6076, 0.1579], ["O", 0.1553, 0.9424, 0.1888], ["La", 0.6163, 0.4585, 0.1208], ["O", 0.0447, 0.1397, 0.0892], ["O", 0.9316, 0.5437, 0.3866], ["O", 0.1404, 0.9966, 0.4533], ["O", 0.2399, 0.3121, 0.9659], ["La", 0.1602, 0.7708, 0.2846], ["La", 0.9153, 0.2606, 0.2067], ["La", 0.1609, 0.1308, 0.9112], ["O", 0.5269, 0.2529, 0.0638], ["La", 0.2908, 0.1865, 0.6078], ["O", 0.0999, 0.3299, 0.2569], ["O", 0.9974, 0.4358, 0.0351], ["Si", 0.4536, 0.1893, 0.1639], ["La", 0.1855, 0.1297, 0.2389], ["O", 0.8863, 0.0893, 0.7996], ["O", 0.3255, 0.4635, 0.753], ["O", 0.5528, 0.7506, 0.8099], ["O", 0.3469, 0.1266, 0.8014], ["O", 0.8295, 0.941, 0.9625], ["Si", 0.8677, 0.4213, 0.9744], ["Si", 0.797, 0.4926, 0.3827], ["O", 0.6317, 0.2611, 0.8459], ["La", 0.2207, 0.439, 0.1252], ["O", 0.5547, 0.8932, 0.5792], ["O", 0.3052, 0.9776, 0.6126], ["O", 0.0692, 0.7397, 0.0897], ["O", 0.7397, 0.2829, 0.6114], ["O", 0.541, 0.9677, 0.992], ["O", 0.7585, 0.6257, 0.7382], ["Si", 0.4842, 0.7158, 0.1745], ["La", 0.9352, 0.6124, 0.1598], ["La", 0.6091, 0.6991, 0.6159], ["La", 0.1081, 0.4392, 0.4475], ["O", 0.3121, 0.3917, 0.5221], ["O", 0.1359, 0.8137, 0.5961], ["O", 0.4704, 0.5493, 0.5815], ["Si", 0.4183, 0.944, 0.0545], ["O", 0.528, 0.7119, 0.3104], ["La", 0.9529, 0.9364, 0.1398], ["La", 0.9121, 0.6559, 0.6184], ["O", 0.9863, 0.0947, 0.3243], ["O", 0.8162, 0.7655, 0.1209], ["O", 0.6983, 0.098, 0.4159], ["O", 0.5306, 0.4217, 0.3084], ["O", 0.2991, 0.8399, 0.4306], ["O", 0.2129, 0.606, 0.5482], ["O", 0.1987, 0.5583, 0.2976], ["La", 0.4585, 0.9409, 0.7727], ["La", 0.7287, 0.7501, 0.9287], ["O", 0.4193, 0.8446, 0.1591], ["O", 0.0952, 0.2142, 0.4933], ["O", 0.6431, 0.0118, 0.7775], ["La", 0.9355, 0.2521, 0.6621], ["O", 0.3244, 0.9009, 0.9567], ["O", 0.8008, 0.5466, 0.9938], ["Si", 0.2208, 0.9049, 0.5294], ["O", 0.9365, 0.0631, 0.5555], ["La", 0.6853, 0.4175, 0.7457], ["Si", 0.3924, 0.4417, 0.6297], ["O", 0.3485, 0.2671, 0.2141], ["O", 0.303, 0.7349, 0.7402], ["O", 0.2208, 0.5744, 0.9567], ["O", 0.4381, 0.1436, 0.4786], ["O", 0.3785, 0.0699, 0.1179], ["Si", 0.9123, 0.958, 0.8463], ["O", 0.7497, 0.5558, 0.2602], ["La", 0.4725, 0.9595, 0.4154], ["O", 0.0911, 0.6537, 0.7462], ["La", 0.6997, 0.1147, 0.9489], ["O", 0.8837, 0.3836, 0.8396], ["O", 0.874, 0.8545, 0.7576], ["O", 0.5373, 0.4773, 0.9219], ["O", 0.4827, 0.3345, 0.6586], ["O", 0.6412, 0.9295, 0.2803], ["La", 0.7521, 0.9861, 0.6151], ["La", 0.4348, 0.2962, 0.8748], ["Si", 0.6779, 0.0654, 0.2794], ["La", 0.1564, 0.7718, 0.919], ["O", 0.789, 0.3296, 0.0512], ["La", 0.4165, 0.6263, 0.9003], ["O", 0.046, 0.9461, 0.8957], ["O", 0.5504, 0.1375, 0.2571], ["O", 0.1241, 0.2464, 0.7536], ["O", 0.0016, 0.4498, 0.6261], ["La", 0.7514, 0.7639, 0.3246], ["O", 0.7281, 0.5434, 0.4955], ["La", 0.12, 0.447, 0.8202], ["O", 0.5772, 0.6895, 0.0715]]}, "structure_after_r2scan": {"lattice_angstrom": [[11.758, -0.099, 0.062], [-0.099, 11.277, -0.18], [0.062, -0.18, 11.35]], "sites_fractional": [["O", 0.778, 0.0899, 0.1813], ["Si", 0.1809, 0.7126, 0.687], ["O", 0.7748, 0.7839, 0.5146], ["O", 0.7983, 0.3532, 0.353], ["La", 0.6152, 0.2801, 0.463], ["Si", 0.0413, 0.0894, 0.4457], ["O", 0.9487, 0.8006, 0.2904], ["La", 0.4044, 0.5412, 0.3677], ["O", 0.4027, 0.5886, 0.147], ["O", 0.1438, 0.9175, 0.1529], ["La", 0.6172, 0.4574, 0.1203], ["O", 0.0306, 0.1381, 0.0715], ["O", 0.9323, 0.5463, 0.3942], ["O", 0.1456, 0.9898, 0.4466], ["O", 0.244, 0.2654, 0.0185], ["La", 0.1416, 0.7745, 0.2936], ["La", 0.9179, 0.2621, 0.2019], ["La", 0.1474, 0.1274, 0.8937], ["O", 0.5101, 0.2638, 0.0807], ["La", 0.2988, 0.1922, 0.5958], ["O", 0.0983, 0.3368, 0.2531], ["O", 0.9851, 0.4283, 0.0419], ["Si", 0.4576, 0.1971, 0.1923], ["La", 0.1897, 0.1461, 0.1989], ["O", 0.9219, 0.0858, 0.796], ["O", 0.3378, 0.4553, 0.7556], ["O", 0.5471, 0.7547, 0.8046], ["O", 0.3462, 0.1403, 0.7851], ["O", 0.8232, 0.9453, 0.9501], ["Si", 0.8633, 0.4111, 0.9735], ["Si", 0.8, 0.494, 0.39], ["O", 0.607, 0.251, 0.851], ["La", 0.2001, 0.4673, 0.1222], ["O", 0.5573, 0.8879, 0.5716], ["O", 0.3117, 0.9777, 0.6036], ["O", 0.1041, 0.6662, 0.1181], ["O", 0.7454, 0.2573, 0.6204], ["O", 0.5322, 0.9787, 0.9855], ["O", 0.7541, 0.6255, 0.7428], ["Si", 0.481, 0.7108, 0.1647], ["La", 0.9213, 0.6109, 0.1594], ["La", 0.6126, 0.6943, 0.6117], ["La", 0.1098, 0.4403, 0.45], ["O", 0.3143, 0.3977, 0.5228], ["O", 0.1383, 0.8156, 0.5954], ["O", 0.4471, 0.5797, 0.5802], ["Si", 0.4148, 0.9548, 0.0543], ["O", 0.5148, 0.7226, 0.3034], ["La", 0.945, 0.9484, 0.1309], ["La", 0.9077, 0.6598, 0.6238], ["O", 0.0067, 0.0947, 0.3087], ["O", 0.8212, 0.7673, 0.1046], ["O", 0.7046, 0.0763, 0.4137], ["O", 0.5452, 0.4226, 0.3098], ["O", 0.2979, 0.8301, 0.4237], ["O", 0.19, 0.5911, 0.61], ["O", 0.2107, 0.5619, 0.3185], ["La", 0.4615, 0.9506, 0.7656], ["La", 0.7233, 0.7477, 0.922], ["O", 0.4055, 0.8241, 0.1195], ["O", 0.1033, 0.2149, 0.4901], ["O", 0.6505, 0.0093, 0.7729], ["La", 0.9399, 0.2482, 0.6591], ["O", 0.3121, 0.9509, 0.9601], ["O", 0.7954, 0.5368, 0.9918], ["Si", 0.2255, 0.902, 0.5241], ["O", 0.9408, 0.0615, 0.5362], ["La", 0.6848, 0.4067, 0.7547], ["Si", 0.3985, 0.4538, 0.6259], ["O", 0.355, 0.2593, 0.2616], ["O", 0.2868, 0.7591, 0.7676], ["O", 0.2327, 0.5667, 0.9443], ["O", 0.4581, 0.1409, 0.491], ["O", 0.3974, 0.061, 0.1579], ["Si", 0.9165, 0.9508, 0.8413], ["O", 0.7482, 0.5661, 0.2759], ["La", 0.4708, 0.9553, 0.4142], ["O", 0.0731, 0.6872, 0.7781], ["La", 0.6932, 0.1142, 0.9495], ["O", 0.877, 0.3693, 0.8377], ["O", 0.8734, 0.8539, 0.7427], ["O", 0.5414, 0.4783, 0.9162], ["O", 0.5054, 0.3644, 0.6381], ["O", 0.6208, 0.9339, 0.2539], ["La", 0.7563, 0.9883, 0.6063], ["La", 0.4221, 0.2972, 0.8922], ["Si", 0.6771, 0.0642, 0.2746], ["La", 0.1715, 0.7848, 0.9637], ["O", 0.7832, 0.3184, 0.0491], ["La", 0.4194, 0.6241, 0.893], ["O", 0.0378, 0.9244, 0.9063], ["O", 0.5715, 0.1601, 0.266], ["O", 0.1296, 0.2636, 0.7503], ["O", 0.9927, 0.4534, 0.6262], ["La", 0.7401, 0.7793, 0.3116], ["O", 0.7297, 0.5208, 0.5115], ["La", 0.1272, 0.4692, 0.7875], ["O", 0.5862, 0.6875, 0.0748]]}, "run_times": ["r²SCAN and HSE06 on the channel in our DFT code, 2 runs (3 to 12 atoms): 8 to 30 s each on 16 vCPUs (AMD EPYC, Intel Xeon).", "melt, quench and vibrations of the glass with PET-MAD, 6 runs (98 atoms): 1,743 to 2,119 s each on 4 vCPUs (AMD EPYC).", "r²SCAN relaxation of the glass in our DFT code, 6 runs (98 atoms): 202 to 848 s each on 16 vCPUs (AMD EPYC, Intel Xeon).", "levels of the glass in our DFT code, once with HSE06 and twice with dielectric-dependent PBE0, 6 runs (98 atoms): 207 to 514 s each on 16 vCPUs (AMD EPYC).", "melt and quench of the film with PET-MAD, 16 runs (118 atoms): 1,985 to 2,770 s each on 4 vCPUs (AMD EPYC).", "relaxation of the sheet on the film with PET-MAD and D3, 16 runs (154 atoms): 447 to 1,553 s each on 4 vCPUs (AMD EPYC).", "r²SCAN+rVV10 relaxation of the stack in our DFT code, 16 runs (154 atoms): 77 to 162 s each on 16 vCPUs (AMD EPYC, Intel Xeon)."]}